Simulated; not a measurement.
{"formula": "C8H18O4S4", "space_group": "C2/c", "property": "refractive index and optical absorption", "method": {"name": "r²SCAN+rVV10 by independent particles, moved to HSE06's gap, without excitons, local fields, phonons or spin–orbit coupling", "program": "dft", "known_error": "In our tests on three crystals of molecules or rare-gas atoms the refractive index was 6 to 9% too high, partly because their relaxed cells are denser than the measured ones."}, "notes": ["Local fields, which are strong in a molecule or a molecular ion, would lower the index most along its bonds, and can halve the birefringence, though they hardly changed a carbonate's.", "The onsets rest on HSE06's gap, which is too narrow in such crystals, and leave out excitons, which lower a real edge and so take back much of that error, or reverse it. In our two tests, that gap lay 0.3 and 0.4 eV above the measured edge of absorption.", "Coordinates of k are in the reciprocal axes of the conventional cell.", "The remaining notes are on the crystal's structure and ground state.", "In a crystal of molecules, the gap in r²SCAN+rVV10 was typically 35 to 45% narrower than by G₀W₀ in our tests."], "values": {"refractive_index_at_long_wavelengths": 1.73, "electronic_permittivity": 2.98, "refractive_index_at_589_nm": 1.76, "refractive_index_at_589_nm_by_polarisation": {"perpendicular to the bc plane": 1.71, "along b": 1.71, "along c": 1.84}, "birefringence_at_long_wavelengths": 0.116, "birefringence_at_589_nm": 0.136, "abbe_number": 34, "onset_of_direct_absorption_at_1_per_μm_eV": 5.24, "onset_above_band_gap_eV": 0.03, "onset_of_direct_absorption_at_10_per_μm_eV": 5.26, "direct_absorption_at_589_nm_per_μm": 0, "efficiency_of_an_ideal_solar_cell_0.5_μm_thick_by_direct_absorption_percent": 0.0}, "structure": {"cell": {"a": 12.172, "b": 5.571, "c": 19.795, "beta": 99.08}, "sites": [["C", "8f", 0.0904, 0.144, 0.0631], ["C", "8f", 0.1459, 0.332, 0.1127], ["C", "8f", 0.2046, 0.4766, 0.5759], ["C", "8f", 0.2244, 0.2211, 0.1718], ["H", "8f", 0.0369, 0.2261, 0.02], ["H", "8f", 0.043, 0.0149, 0.0884], ["H", "8f", 0.1561, 0.0453, 0.0434], ["H", "8f", 0.1501, 0.4056, 0.5313], ["H", "8f", 0.1847, 0.0735, 0.195], ["H", "8f", 0.2042, 0.3511, 0.8486], ["H", "8f", 0.2359, 0.3301, 0.6102], ["H", "8f", 0.2244, 0.064, 0.9413], ["H", "8f", 0.2552, 0.3529, 0.2108], ["O", "8f", 0.0502, 0.4374, 0.9072], ["O", "8f", 0.0876, 0.3277, 0.6959], ["S", "8f", 0.0368, 0.494, 0.1482], ["S", "8f", 0.0444, 0.228, 0.2971]], "relaxed_in": "r²SCAN+rVV10", "starting_structure": "a measured one from the Crystallography Open Database"}, "ground_state": {"method": "r²SCAN+rVV10", "program": "dft", "energy_above_hull_meV_per_atom": 127, "magnetic_order": "none"}, "notes_on_the_results": {"notes": ["Every transition is moved up by 0.93 eV, which makes the least direct gap 5.24 eV, as in HSE06. The band gap in HSE06 is 5.21 eV, and without phonons nothing is absorbed between the two.", "The transition across r²SCAN+rVV10's least direct gap, at a point near k = (0, 0.56, 0), is weak: its Kane energy 2|p|²/m is 0.14 eV, as a mean over polarisations. That is summed over the 2 transitions within about 0.03 eV of the lowest. The first transition at that point whose mean Kane energy is 1 eV or more lies 0.20 eV higher. But absorption is strong just above that gap, so the transition across the least direct gap doesn't describe the edge.", "The polarisations' onsets lie close together: their spread, from where one reaches 1 per μm to where all do, is 0.04 eV.", "Up to 12 eV, the mean ε₂, smoothed by 0.1 eV, has peaks of 4.6 at 5.5 eV, 2.5 at 7.4 eV and 3.7 at 9.1 eV."]}, "run_times": {"this_property": ["HSE06 single point with band energies (68 atoms, 12 k-points, bands at 5 k-points): 30 s on 32 vCPUs (AMD EPYC).", "r²SCAN+rVV10 single point with independent-particle optics (68 atoms, 30 k-points, 260 bands, k·p interpolation between the k-points): 82 s on 16 vCPUs (Intel Xeon).", "r²SCAN+rVV10 single point with independent-particle optics (68 atoms, 30 k-points, 1 k-point for the optics, 102 empty bands): 28 s on 16 vCPUs (AMD EPYC).", "Together these used 45 vCPU-minutes."]}}